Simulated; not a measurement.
{"formula": "KPb2Cl6", "space_group": "P4_2/mnm", "property": "electric field gradients and quadrupole couplings", "method": {"name": "r²SCAN+rVV10", "program": "dft", "known_error": "In our tests on 74 crystals, 83 quadrupole couplings of various elements lay typically 10% from the measured ones, and within 25% four times in five, though small ones can be far off."}, "notes": ["The gradients are for atoms at rest. Vzz is the tensor's principal value of largest size. A coupling is the size of eQVzz/h, for the isotope's tabulated quadrupole moment Q (Stone, IAEA, INDC(NDS)-0833, 2021). A site's number counts its element's sites in the structure's order.", "Spin–orbit coupling is left out, which can move the gradients at and beside Pb. In our tests it moved some heavy elements' by next to nothing, and Bi's in Bi₂Se₃ by over half.", "We haven't compared a gradient at Pb with measurement, so the known error doesn't cover it."], "caution": "Some of these results are doubtful; see the notes after them.", "values": {"sites": {"K": {"Vzz_1e21_V_per_m2": -0.54, "asymmetry": 0.83, "isotope": "39K", "quadrupole_coupling_size_MHz": 0.785, "highest_NQR_line_MHz": 0.436}, "Pb": {"Vzz_1e21_V_per_m2": 4.36, "asymmetry": 0.4}, "Cl1": {"Vzz_1e21_V_per_m2": 9.68, "asymmetry": 0.82, "Vzz_axis": "along c", "isotope": "35Cl", "quadrupole_coupling_size_MHz": 19.1, "highest_NQR_line_MHz": 10.6}, "Cl2": {"Vzz_1e21_V_per_m2": 15.3, "asymmetry": 0.34, "Vzz_axis": "at 21° to its shortest bond (to Pb)", "isotope": "35Cl", "quadrupole_coupling_size_MHz": 30.2, "highest_NQR_line_MHz": 15.4}}}, "structure": {"cell": {"a": 6.724, "c": 12.976}, "sites": [["K", "2a", 0, 0, 0], ["Pb", "4e", 0, 0, 0.3317], ["Cl", "4f", 0.3175, 0.3175, 0], ["Cl", "8j", 0.2899, 0.2899, 0.3177]], "relaxed_in": "r²SCAN+rVV10", "starting_structure": "a calculated one from the Alexandria database"}, "ground_state": {"method": "r²SCAN+rVV10", "program": "dft", "energy_above_hull_meV_per_atom": 111, "magnetic_order": "none"}, "notes_on_the_results": {"notes": ["By Löwdin's projections, Cl1's p orbital along the axis of Vzz holds 1.70 electrons, and the two across it 1.89 each on average; Cl2's p orbital along the axis of Vzz holds 1.63 electrons, and the two across it 1.93 each on average. These counts move charge from anions to cations, so they compare only between sites with like neighbours, and to about 0.03 electron. In our tests such counts followed large changes of a gradient, but not always those of about 10%.", "At K and Pb, a coarser mesh of k-points may change the gradient by up to a quarter, or by 0.04 × 10²¹ V/m² where it is small.", "Where the asymmetry is near 1, Vzz's sign and axis say little.", "The remaining notes are on the crystal's structure and ground state.", "In our runs, under 1% of the halogen-rich crystals that began from a measured structure were metals without moments. So the real crystal may distort, split its valences or take moments, and have a gap, though HSE06 seldom opened one in such a metal's own structure."]}, "run_times": {"this_property": ["r²SCAN+rVV10 single point with electric field gradients, 2 runs (18 atoms): 12 s (384 k-points) and 52 s (192 k-points) on 16 vCPUs.", "r²SCAN+rVV10 single point (18 atoms, 192 k-points): 26 s on 16 vCPUs (Intel Xeon).", "Together these used 24 vCPU-minutes."]}}